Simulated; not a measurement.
{"film": "amorphous Ga₂O₃", "guest": "Re", "method": "Plane-wave PAW DFT in our DFT code, at Γ, in fixed periodic cells with one added atom of the guest. Many starts were proposed by a learned potential, and r²SCAN found every structure here, with a cutoff of 330 eV, coarse grids and a held total spin. Energies are single points at those structures, with a free spin and the program's search for lower electronic states, in r²SCAN, r²SCAN+rVV10 and PBEsol at 570 eV, and in HSE06 and DD-PBE0 at 510 eV. (The cutoffs are smooth, and the program's warnings quote their upper ends, 10% higher.) Another method may prefer another site, spin or path than r²SCAN's. DD-PBE0 is PBE0 with 1/ε∞ of exact exchange, here 0.29. A full shell with a wide gap was tested for a magnetic state only in r²SCAN. There is no spin–orbit coupling, and no thermal or zero-point term. A cell's highest filled and lowest empty Kohn–Sham levels are given where they lie at the guest, shifted for its images, which can put them outside the gap.", "cells": "The film is modelled by 6 periodic cells, with no surface, which were chosen from 8 for a low energy and a wide gap. First the learned potential PET-MAD-S 1.6 quenched them from the melt at a median rate of about 50 K/ps, with springs to keep hot anions from pairing. r²SCAN, in an earlier build of our DFT code, then aged each by keeping whichever of over 100 local disturbances lowered it, and r²SCAN+rVV10 relaxed it to zero stress. This record uses 2 of them.", "check_against_measurements": "We found no measured energy of solution or charge level to check these against. Ten ions' bonds in silica, two silicate glasses and As₂Se₃ were a mean of 3.7% from those in X-ray absorption, and mostly too long, which missed our mark of 3%. The measured ions have compensating charges nearby, which these lack, and six are in a glass of another composition.", "known_errors": "Cells scatter by a median 0.14 eV, and in 10 trials another seed's first search moved the stablest energy by a mean of 0.15 eV (each about 6% of a typical one), and at worst by 0.65 eV. In cells four times as large, 9 energies at charge +1 moved by a mean of 0.02 eV (about 1%), 16 at +2 by 0.10 eV (2%), and 10 at higher charges by 0.25 eV (5%), and at worst by 0.53 eV. About a tenth of charged sites have a potential that is centred away from the guest, and can be further off. VASP's r²SCAN, at the same structures, differed from 21 energies of solution by a mean of 0.04 eV (1.5%). A search twice as hard found a site over 0.1 eV lower for 16 of 81 charges, and ended that much higher for 3. Real films have rarer and deeper sites, and other defects, than a few small cells do, and their density may differ.", "film_alone": {"atoms_in_a_cell": {"Ga": 42, "O": 63}, "density_g_per_cm3": 5.33, "r²SCAN_permittivity_at_Γ_as_a_median_of_three_cells": {"static": 11.27, "optical": 3.47}, "gap_at_Γ_eV": {"r²SCAN": 2.6, "r²SCAN+rVV10": 2.55, "PBEsol": 1.95, "HSE06": 3.78, "DD-PBE0": 4.93}}, "definitions": "An energy of solution is that of moving one atom from its own crystal (hcp Re, relaxed in each semilocal method on a dense mesh), or from the vacuum, to the lowest site found in a cell. Any electrons go to or from the middle of that method's gap. A real contact sets another Fermi level, and each eV higher adds the charge × 1 eV, so a negative energy needn't mean that the metal dissolves. A charge is the whole cell's, and needn't be the guest's oxidation state. Its images are corrected by Kumagai and Oba's scheme. Charges from 0 to +5 were tried. A learned potential relaxed over 100 starts in a cell, in its voids and its bonds, and at each charge r²SCAN relaxed the lowest few and some others. In cell 1 r²SCAN also started from low sites found there for Fe, Ta and Sn. In cell 2 r²SCAN also started from low sites found there for Rh, Ta and Ni. The guest replaces no atom, so a slow reaction with the film could end lower. A charge has values only if r²SCAN leaves no loose electron, hole or spin in the film in at least half of the cells, though the film's own bonds may take up or give a pair of electrons. A level under 0 or over the gap lies in a band. Two of the film's atoms count as bonded up to 0.33 Å over their covalent radii's sum, unless both are Si, Ge, B or P and they share two or more N, O or C neighbours. A bond is listed as broken or made only if their distance also changes by over 0.5 Å, and a metal's contacts with metals, Si or Ge aren't listed.", "references'_moments_μB": {"the_free_atom": 5.0}, "methods_agree_on": {"the_sign_from_its_crystal": true, "the_sign_from_the_free_atom": true}, "doubts": ["The cells are too small for a higher charge, which may be stabler.", "Some of these results are doubtful; see the notes after them."], "notes_on_the_results": {"doubts": ["At charge 0 in cell 1, the program questions the state or energy in PBEsol (changed_orbitals).", "At charge 0 in cell 2, in r²SCAN, r²SCAN+rVV10, PBEsol, HSE06 and DD-PBE0, an electron lies in the film, away from the guest.", "At charge 0 in cell 2, the program questions the state or energy in HSE06 and DD-PBE0 (gap_may_close).", "At charge 0, the cells' sites rank quite differently in DD-PBE0 than in r²SCAN, so the mean there is probably too high, and its levels unsure.", "At charge +4 in cell 2, a site that was lower only by the film's own settling was passed over.", "At charge +4 in cell 2, the charge may only just stay at the guest, as it didn't in the search's first look, which can have been at another site.", "At charge +5 in cell 2, in r²SCAN, r²SCAN+rVV10, PBEsol, HSE06 and DD-PBE0, an electron lies in the film, away from the guest.", "At charge +5 in cell 2, the state in PBEsol has a moment of about 0 μB, but the structure was found with 2.", "At charge +5 in cell 2, the program questions the state or energy in HSE06 and DD-PBE0 (gap_may_close).", "At charge +5 in cell 2, the film ends 0.73 eV lower in r²SCAN once the guest is taken out again, and that gain isn't counted.", "At charge +5, the cells' sites rank quite differently in DD-PBE0 than in r²SCAN, so the mean there is probably too high, and its levels unsure."]}, "run_times": ["the guest's starting places, by geometry alone, 2 runs: 7 to 9 s each on 4 vCPUs (AMD EPYC 9755).", "relaxations with a learned potential, and not DFT, 24 runs (106 atoms): 6 to 16 s each on one shared H100.", "relaxations at each charge, in r²SCAN at the searches' cutoff, in our DFT code, 2 runs (106 atoms): 251 to 287 s each on one H100.", "relaxations at each charge, in r²SCAN at the searches' cutoff, in our DFT code, 14 runs (106 atoms): 685 to 4,478 s each on 4 vCPUs (AMD EPYC 9755).", "relaxations of the film with the guest taken out, in r²SCAN at the searches' cutoff, in our DFT code, 12 runs (105 atoms): 200 to 2,258 s each on 4 vCPUs (AMD EPYC 9755).", "single points in r²SCAN, with the search for lower states, in our DFT code, 12 runs (105 atoms): 54 to 421 s each on 8 vCPUs (AMD EPYC 9755).", "single points in r²SCAN, then r²SCAN+rVV10, then PBEsol, with the search for lower states, in our DFT code, 14 runs (105 to 106 atoms): 54 to 524 s each on 8 vCPUs (AMD EPYC, AMD EPYC 9755).", "single points in HSE06, then DD-PBE0, with the search for lower states, in our DFT code, 2 runs (105 atoms): 13 s each on one H200.", "single points in HSE06, then DD-PBE0, with the search for lower states, in our DFT code, 12 runs (106 atoms): 26 to 50 s each on one H100.", "the free atom in r²SCAN, in our DFT code (1 atoms): 25 s on 8 vCPUs (AMD EPYC).", "the free atom in r²SCAN+rVV10, in our DFT code (1 atoms): 38 s on 8 vCPUs (AMD EPYC).", "the free atom in PBEsol, in our DFT code (1 atoms): 18 s on 8 vCPUs (AMD EPYC).", "the free atom in HSE06, in our DFT code (1 atoms): 29 s on 8 vCPUs (AMD EPYC).", "the free atom in DD-PBE0, in our DFT code (1 atoms): 65 s on 8 vCPUs (AMD EPYC 9755).", "the guest's own crystal, relaxed in r²SCAN, in our DFT code (2 atoms): 18 s on 8 vCPUs (AMD EPYC).", "the guest's own crystal, relaxed in r²SCAN+rVV10, in our DFT code (2 atoms): 19 s on 8 vCPUs (AMD EPYC).", "the guest's own crystal, relaxed in PBEsol, in our DFT code (2 atoms): 13 s on 8 vCPUs (AMD EPYC)."]}